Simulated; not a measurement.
{"formula": "La2AgIn8", "space_group": "P4/mmm", "property": "electric field gradients and quadrupole couplings", "method": {"name": "r²SCAN", "program": "dft", "known_error": "In our tests on 74 crystals, 83 quadrupole couplings of various elements lay typically 10% from the measured ones, and within 25% four times in five, though small ones can be far off."}, "notes": ["The gradients are for atoms at rest. Vzz is the tensor's principal value of largest size. A coupling is the size of eQVzz/h, for the isotope's tabulated quadrupole moment Q (Stone, IAEA, INDC(NDS)-0833, 2021). A site's number counts its element's sites in the structure's order.", "Spin–orbit coupling is left out, which can move the gradients at and beside In. In our tests it moved some heavy elements' by next to nothing, and Bi's in Bi₂Se₃ by over half."], "caution": "Some of these results are doubtful; see the notes after them.", "values": {"sites": {"La": {"Vzz_1e21_V_per_m2": 0.0}, "Ag": {"Vzz_1e21_V_per_m2": -0.55, "asymmetry": 0.0}, "In1": {"Vzz_1e21_V_per_m2": 13.0, "asymmetry": 0.12, "Vzz_axis": "at right angles to c", "isotope": "115In", "quadrupole_coupling_size_MHz": 243, "highest_NQR_line_MHz": 40.5}, "In2": {"Vzz_1e21_V_per_m2": 10.1, "asymmetry": 0.0, "Vzz_axis": "along c", "isotope": "115In", "quadrupole_coupling_size_MHz": 189, "highest_NQR_line_MHz": 31.5}, "In3": {"Vzz_1e21_V_per_m2": 12.5, "asymmetry": 0.02, "Vzz_axis": "at right angles to c", "isotope": "115In", "quadrupole_coupling_size_MHz": 233, "highest_NQR_line_MHz": 38.8}}}, "structure": {"cell": {"a": 4.837, "c": 12.36}, "sites": [["La", "2g", 0, 0, 0.3106], ["Ag", "1a", 0, 0, 0], ["In", "2e", 0, 0.5, 0.5], ["In", "2h", 0.5, 0.5, 0.3075], ["In", "4i", 0, 0.5, 0.1256]], "relaxed_in": "r²SCAN", "starting_structure": "a calculated one from the Alexandria database"}, "ground_state": {"method": "r²SCAN", "program": "dft", "energy_above_hull_meV_per_atom": 6, "magnetic_order": "none"}, "notes_on_the_results": {"notes": ["By Löwdin's projections, In1's p orbital along the axis of Vzz holds 0.51 electrons, and the two across it 0.68 each on average; In2's p orbital along the axis of Vzz holds 0.56 electrons, and the two across it 0.69 each on average; In3's p orbital along the axis of Vzz holds 0.53 electrons, and the two across it 0.73 each on average. These counts move charge from anions to cations, so they compare only between sites with like neighbours, and to about 0.03 electron. In our tests an imbalance of under 0.2 electron followed the gradient poorly.", "At La, Vzz is under 0.005 in size, and is counted as zero.", "At Ag, a coarser mesh of k-points may change the gradient by up to a quarter, or by 0.04 × 10²¹ V/m² where it is small."]}, "run_times": {"this_property": ["r²SCAN single point with electric field gradients (11 atoms, 726 k-points): 17 s on 16 vCPUs (AMD EPYC).", "r²SCAN single point with electric field gradients (11 atoms, 300 k-points): 24 s on 4 vCPUs (AMD EPYC).", "r²SCAN single point (11 atoms, 300 k-points): 28 s on 4 vCPUs (AMD EPYC).", "Together these used 8.0 vCPU-minutes."]}}